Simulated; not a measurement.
{"formula": "BiSb3Te6", "space_group": "R-3m", "property": "point defect", "of": {"defect": "N on Te's site", "site": ["Te", "18h", 0.1621, 0.8379, 0.1192]}, "method": {"name": "r²SCAN+rVV10 supercell at one k-point, searched from several starting structures in PBEsol, corrected for its size, and set against HSE06's band edges", "program": "VASP 6.6.1, with our DFT code for the band edges and the permittivity, and pydefect 0.10.1 for the correction", "known_error": "Twenty-four acceptors' levels were 0.26 eV from measured ones on average, and mostly too deep; formation energies were 0.5 eV off for Schottky and Frenkel pairs, nearly all in halides, and a like calculation of neutral oxygen vacancies was 0.8 eV off."}, "notes": ["N₂ is taken as no richer than at 1000 K and 1 bar, and all else is at 0 K.", "Only the nearest neighbours are listed, so longer bonds may be left out.", "The remaining notes are on the crystal's structure and ground state.", "The ground state's band edges weren't searched for again with spin–orbit coupling, so its gap with that may be too wide. The ground state's two gaps alone don't show whether spin–orbit coupling has inverted the bands.", "Without spin–orbit coupling, the gap in r²SCAN+rVV10 of a compound of Pb, Bi or Po can be far wider than the real one, as it is in PbTe and Bi₂Te₃.", "With spin–orbit coupling a gap in r²SCAN+rVV10 is usually too narrow, unless the bands are inverted, so it needn't be nearer the real one than the gap without."], "caution": "Some of these results are doubtful; see the notes after them.", "values": {"host_band_gap_eV": 0.52, "stable_charges": [0, -1], "transition_levels": [{"charges": "0/-1", "above_valence_band_eV": 0.0, "below_conduction_band_eV": 0.52, "kind": "shallow acceptor"}], "formation_energy_with_fermi_level_at_valence_band_top_eV": {"0": 3.08, "-1": 3.08}, "formation_energy_with_fermi_level_in_mid_gap_eV": 2.82, "growth_for_these_energies": {"favours_the_defect": "most", "chemical_potentials_from_elements_at_0_K_eV": {"N": -1.03, "Te": -0.22}, "in_equilibrium_with": ["N₂ gas at 1000 K and 1 bar", "elemental Sb", "solid Bi₂Te₃ from the Materials Project"]}}, "structure": {"cell": {"a": 8.628, "c": 31.106}, "sites": [["Bi", "6c", 0, 0, 0.3984], ["Sb", "18h", 0.1659, 0.8341, 0.9363], ["Te", "3a", 0, 0, 0], ["Te", "6c", 0, 0, 0.2162], ["Te", "9e", 0.5, 0, 0], ["Te", "18h", 0.1621, 0.8379, 0.1192]], "relaxed_in": "r²SCAN+rVV10", "starting_structure": "an ordered model of a disordered alloy, made by putting other elements into a structure from the Materials Project or the Crystallography Open Database and relaxing it with the learned potential PET-OMat"}, "ground_state": {"method": "r²SCAN+rVV10", "program": "our DFT code", "energy_above_hull_meV_per_atom": 0, "magnetic_order": "none"}, "notes_on_the_results": {"notes": ["Charges from +1 to −1 were calculated, in a supercell of 60 atoms whose images lie 11.5 Å apart. There, at one mean-value k-point, away from Γ, VASP relaxed nine defect structures with PBEsol, and then, with r²SCAN+rVV10, the best at each charge that the defect held. A relaxation stops, often at its first step in the second functional, once it is predicted to gain under 4 meV more in the first or 8 meV in the second, and that gain is counted. One that runs out of steps may have up to 50 meV left. The size correction (after Kumagai and Oba) uses a static permittivity of 26 to 154 by axis, from our DFT code's perturbation theory with r²SCAN. That functional gives this crystal a direct gap of only 0.39 eV, so the permittivity is a rough one, from a coarse k-mesh that avoids the points of high symmetry. Of three sites it is on the one that is lowest at a charge of −1, by 0.34 and 0.55 eV in PBEsol. Its other charges were started only there, and on another site its levels may differ. Of the four sites that Te has, only three were calculated.", "Aligned by the mean electrostatic potential, HSE06's valence-band top lies 0.12 eV below r²SCAN+rVV10's, and its conduction-band bottom 0.04 eV above r²SCAN+rVV10's, whose gap is 0.36 eV with the supercell's settings. These values leave out spin–orbit coupling, which narrows the ground state's gap by 0.20 eV. Unless it is said below, a deep level stays put while those edges move, so its depth changes by that edge's shift.", "The level (0/−1) is shallow: no deeper state of its hole was found by a search that began in PBEsol, and a hydrogen-like model with a calculated band mass of 0.16 free-electron masses binds it by under 0.01 eV.", "At a charge of −1, it has 2 Sb at 2.10 Å and 1 Bi at 2.34 Å, where Te had 2 Sb at 3.00 Å and 1 Bi at 3.06 Å, and lies 1.1 Å off the site.", "With the Fermi level at the valence-band top, the formation energy is 4.49 eV at a charge of +1. By these runs that charge is never stable, and in a larger cell the defect may not keep it."]}, "run_times": {"this_property": ["Our DFT code, r²SCAN single point (20 atoms, 16 k-points): 11 s on 4 vCPUs (AMD EPYC).", "Our DFT code, r²SCAN single point (20 atoms, 108 k-points): 8 s on 16 vCPUs (AMD EPYC).", "Our DFT code, r²SCAN single point with band energies, 3 runs (20 atoms, 49 k-points): from 10 s (bands at 14 k-points) to 16 s (bands at 39 k-points) on 16 vCPUs (AMD EPYC), summing to 37 s.", "Our DFT code, r²SCAN single point with band energies (20 atoms, 36 k-points, bands at 4 k-points): 14 s on 4 vCPUs (AMD EPYC).", "Our DFT code, HSE06 single point with band energies (20 atoms, 25 k-points, bands at 5 k-points): 3.6 min on 32 vCPUs (AMD EPYC).", "Our DFT code, r²SCAN DFPT permittivity and Born charges with their ground state (20 atoms, 16 k-points): 5.5 min on 16 vCPUs (AMD EPYC).", "Our DFT code, r²SCAN DFPT Γ-point phonons with their ground state (20 atoms, 16 k-points): 32 min on 16 vCPUs (AMD EPYC).", "pydefect, finite-size charge corrections, 8 runs: 2 to 3 s each on 4 vCPUs (Intel Xeon), summing to 22 s.", "Its runs, timed or not, include those on the perfect crystal, and any on an element, but not those behind its hull of competing phases."]}}